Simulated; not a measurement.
{"formula": "Y3RuBi", "space_group": "P2_1/m", "property": "magnetic ground state among collinear orders", "method": {"name": "r²SCAN+rVV10", "program": "dft", "known_error": "On metals with no moment on V to Ni or in an f shell in our tests, it told rightly whether a magnet has a net moment or is an antiferromagnet in 4 of 7, gave moments to 7 of 18 that have no magnetic order, and made weak magnets' moments several times too large. Its competing phases and elements may have used any of our builds. Put on one zero, their energies agreed within 0.13 meV per atom in nine of ten, but about one magnetic run in fifty ended in another state."}, "notes": ["The moments are spins alone, and a site's is that within a sphere whose radius is about 0.4 of its atom's shortest bond.", "A label such as Y2 counts that element's sites, in the structure's order.", "The values with spin–orbit coupling rest on a further run, with no atom moved and the spins started along c. All the others leave it out.", "The polarisation is averaged over about 0.1 eV."], "caution": "Some of these results are doubtful; see the notes after them.", "values": {"magnetic_order": "ferromagnetic", "kind_of_order_is_decided_in_this_method": false, "net_moment_μB_per_formula_unit": 0.19, "magnetisation_T": 0.016, "site_moments_μB": {"Y2": 0.05}, "spin_polarisation_at_fermi_level_percent": 0, "with_spin_orbit": {"net_spin_moment_μB_per_formula_unit": 0.2}, "without_it_on_the_same_k_points": {"net_spin_moment_μB_per_formula_unit": 0.2}}, "structure": {"cell": {"a": 8.122, "b": 4.3, "c": 8.433, "beta": 113.03}, "sites": [["Y", "2e", 0.0367, 0.25, 0.2382], ["Y", "2e", 0.3328, 0.25, 0.9229], ["Y", "2e", 0.6793, 0.25, 0.4081], ["Ru", "2e", 0.0767, 0.25, 0.6021], ["Bi", "2e", 0.671, 0.25, 0.7952]], "relaxed_in": "r²SCAN+rVV10", "starting_structure": "a calculated one from the Alexandria database"}, "ground_state": {"method": "r²SCAN+rVV10", "program": "dft", "energy_above_hull_meV_per_atom": 88}, "notes_on_the_results": {"notes": ["The magnetic order is undecided, since a rougher run with opposed spins, which are slight within the atomic spheres, ended near or below parallel spins and wasn't followed up. The values are for the lowest of the other states. DFT often gives a metal weak moments that the real one lacks, so this one's may not be real.", "No state is clearly lower than this one, of those found from seven collinear starts. One rougher run, whose opposed spins are slight within the atomic spheres, ended 0.4 meV per magnetic atom below parallel spins, and isn't counted among the other states. The atoms that count as magnetic here are 1/3 of the Y and all of the Ru."]}}